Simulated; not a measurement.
{"property": "binding of a point defect to a dislocation", "host": "AlN", "host_structure": "wurtzite", "dislocation": "perfect basal screw dislocation", "burgers_vector": "1/3⟨11-20⟩, 3.11 Å long", "line": "⟨11-20⟩", "form": "shuffle set, in the middle of a six-membered ring (rings as seen along the line)", "defect": "interstitial Mg", "series": ["Interstitials at the perfect basal screw dislocation (shuffle set) in AlN, by defect", "Interstitial Mg at the dislocations of AlN, by dislocation"], "definition": "The defect's energy in the perfect crystal less that at its best place found at the core, each over the same cell without it, so that a positive value means attraction. The defect is defined by the atoms added and removed, and may take any shape. The main value has the Fermi level at the middle of each method's own gap, and on each side the charge that HSE06 makes stable there, among those found. The cores' own bands keep their filling.", "cell": "A periodic cell of 576 atoms, 12.4 Å long along the line, has two straight dislocations of opposite sign. Each lies 15 Å from the nearest other, and the cell was strained to cancel its mean stress, except along the line. They were begun undissociated, and the cell is too small for widely split partials. One dislocation takes the defect.", "method": "Plane-wave PAW DFT in our DFT code, at 0 K, with no vibrations or spin–orbit coupling. Every run has a cutoff of 330 eV (the middle of its fade, and below the program's default for many elements) and Gaussian smearing of 0.01 eV. r²SCAN relaxed the structures, at its own lattice. The values in HSE06 and a dielectric-dependent r²SCAN hybrid (23.6% exact exchange, which is 1/ε∞ in r²SCAN) are single points on those. Each supercell's energy follows our DFT code's search for lower electronic states, magnetic ones included. The reference is a perfect supercell of 576 atoms with the same length along the line. Forces are under 0.02 eV/Å, at the k-point (¼, ¼, ¼). Charged cells have Kumagai and Oba's correction, with r²SCAN's static permittivity (a mean of 8.2), and the two cells are aligned by the potential at the atoms farthest from the cores. A charge counts only where our own test finds its carriers bound to the defect, and not spread through the cell or along a core. A carrier that only a hybrid's own relaxation would trap is missed.", "search": "At the core the learned potential PET-MAD made 96 relaxations, from unlike hollows and other places and from random leaps. At each charge of the main search another learned potential relaxed 76 starts. In 296 more in all, the interstitial had changed places with a near atom. DFT relaxed 26 structures: the lowest of those, and at other charges its own lowest and some with a bond opened. The perfect crystal was searched likewise, with 24 in DFT.", "known_errors": "This kind of calculation missed its small check against measurements. In Si, r²SCAN binds neutral O 44% and neutral B 90% more strongly than measured, and neutral Au 53% more weakly, though measurements average over sites. A weaker check of sites, mostly against images of nitride alloys, passed with 9 of 10: in eight cases in GaN, AlN and diamond (four from one experiment) r²SCAN puts the solute on the observed side of the core, as its size alone would, and in GaN it picks the dislocation that gathers more Al, but not the one that gathers more Mg. Binding energies in other hosts, and the charge levels, are unchecked. In 15 repeats, a cell with 1.8 times the atoms changed r²SCAN's binding by 0.025 eV (3%) on average, and by up to 0.08 eV (20%) for a charged dopant in GaAs. In 5, a longer line changed it by 0.016 eV (1%) on average. In 29 random cases, two searches from different seeds, one twice as wide and neither with exchanges of atoms, gave main values within 0.05 eV in 25. For a vacancy and an interstitial in SiC they differed by 0.6 and 0.7 eV (19 and 66%). In 6 cases the energy at some charge differed by over 0.1 eV, so the other charges and the levels are less sure. On 67 bindings in 14 semiconductors, r²SCAN in VASP differed by 0.024 eV (2%) on average, and at most by 0.18 eV (43%), for Cu in InP. That leaves out five in which VASP ended in another spin state, and those in which it gave no value. In 58 tests of r²SCAN, PBEsol and RPBE on small cells, these settings gave forces within 0.5% of those at 600 eV with the default cores.", "doubts": ["Some of these results are doubtful; see the notes after them."], "charge": {"at_the_core": 1, "in_the_perfect_crystal": 2}, "binding_energy_eV": {"r²SCAN": 2.33, "HSE06": 1.97, "dielectric-dependent r²SCAN hybrid": 2.33}, "by_charge": {"+2": {"r²SCAN at the core": "3 N at 1.97–2.01 Å, 0.0 μB", "r²SCAN in the perfect crystal": "6 N + 3 Al at 2.00–2.29 Å, 0.0 μB", "binding_eV": {"r²SCAN": 1.51, "HSE06": 1.47}}, "+1": {"r²SCAN at the core": "4 N at 1.90–2.30 Å, 1.0 μB", "r²SCAN in the perfect crystal": "3 N at 1.93–2.03 Å, 1.0 μB"}, "0": {"r²SCAN at the core": "5 N at 1.92–2.37 Å, 0.0 μB", "r²SCAN in the perfect crystal": "4 N at 1.98–2.35 Å, 0.0 μB", "binding_eV": {"r²SCAN": 5.94, "HSE06": 5.87}}, "−1": {"r²SCAN at the core": "5 N at 1.92–2.36 Å, 1.0 μB", "r²SCAN in the perfect crystal": "4 N at 1.99–2.09 Å, 1.0 μB, and metastable, as freeing carriers to a band gains 0.13 eV"}, "−2": {"r²SCAN at the core": "4 N at 1.94–2.23 Å, 0.0 μB", "r²SCAN in the perfect crystal": "4 N at 1.99–2.09 Å, 0.0 μB", "binding_eV": {"r²SCAN": 6.77, "HSE06": 6.68}}}, "charge_levels": {"about": "Transitions between the charges that count, in eV above the perfect crystal's valence edge, so with no shallow, hydrogen-like ones. HSE06 has only the charges that r²SCAN makes stable in or near its gap, at the core or in the crystal. The core's are given only within the window in which the clean core stays neutral, as judged by the clean array's bands and by opening a bond to trap two carriers, with like trials of one. Here it's narrowed by a deeper trap, which separate runs found by relaxing a guest's charged form without the guest.", "r²SCAN": {"crystal's_gap": 4.91, "in_the_perfect_crystal": {"+2/0": 4.27, "0/−2": 4.89}, "window": [0.28, 4.6], "at_the_core": {"+2/+1": 1.63, "+1/0": 2.48, "0/−1": 4.32}, "binding_eV_with_the_Fermi_level_at_the_window's_ends": [1.51, 6.22]}, "HSE06": {"crystal's_gap": 5.59, "in_the_perfect_crystal": {"+2/0": 4.82, "0/−2": 5.43}, "window": [0.27, 5.17], "at_the_core": {"+2/+1": 2.3, "+1/0": 2.93, "0/−1": 4.95, "−1/−2": 5.11}, "binding_eV_with_the_Fermi_level_at_the_window's_ends": [1.47, 6.15]}}, "by_place": {"about": "r²SCAN's binding at each unlike place that it relaxed, with the charge +2 there and in the perfect crystal.", "columns": ["x from the core's middle (Å)", "y", "the clean site's volume (% over the crystal's)", "nearest atoms", "binding (eV)"], "rows": [[-1.8, -0.7, 1.7, "3 N at 1.97–2.01 Å", 1.51], [0.9, -0.9, 2.0, "4 N at 1.90–2.31 Å", 1.45], [-0.7, 0.8, 3.2, "4 N at 1.91–2.17 Å", 1.37], [0.7, -0.9, 2.8, "4 N at 1.89–2.34 Å", 1.33], [-2.4, 0.2, 1.0, "4 N + 1 Al at 1.97–2.39 Å", 0.95], [2.5, 0.1, 1.3, "4 N + 2 Al at 1.94–2.38 Å", 0.81], [-2.3, -2.1, 1.2, "4 N + 2 Al at 1.93–2.40 Å", 0.67]]}, "structures_in_r²SCAN": {"about": "Of the main states. Atoms are given in Å from the guest, with z along the line, and at the core y normal to (0001). The crystal's nearest neighbours are 1.89 Å apart. An interstitial's clean site is the six nearest atoms of the clean cell. A Löwdin charge depends on its basis, and suits only a comparison of the two places.", "clean_core": {"period_ang": 3.11, "in_6.21_ang_of_line": {"rings_of_3_4_5_or_7_atoms": {}, "atoms_without_their_four_usual_neighbours": {}}, "shortest_and_longest_bonds_ang": {"Al–N": [1.84, 2.08]}, "least_and_greatest_bond_angle_deg": [91, 133]}, "at_the_core": {"ang_from_the_core's_middle": 1.3, "clean_site's_Voronoi_volume_percent_over_the_crystal's": 2.0, "electron's_potential_energy_at_the_clean_site_over_the_far_atoms'_eV": -0.06, "nearest_atoms": "4 N at 1.90–2.30 Å", "host_atoms_that_moved_over_0.3_bonds": 3, "Lowdin_charge_e": 1.68, "moment_added_to_the_cell_muB": 1.0, "charge_correction_eV": 0.11, "atoms": ["Mg 0.00 0.00 0.00", "N 1.22 -0.67 1.30", "N 0.02 2.05 0.47", "N 1.16 -0.62 -1.78", "N -1.60 -0.55 1.55", "N -1.71 -0.48 -1.63", "Al -0.17 0.29 -2.47", "Al 0.15 0.02 2.66", "Al -2.71 0.12 -0.13", "Al 1.07 -2.46 0.87", "Al 0.99 2.63 -1.04", "N 0.05 -3.03 -0.74", "Al 2.88 0.03 1.34", "Al -1.71 -2.45 -1.25", "Al -1.73 2.59 0.92", "N -0.02 2.13 -2.53", "Al 2.84 0.06 -1.75", "Al 0.99 2.58 1.96", "N -2.71 1.98 -0.54"]}, "in_the_perfect_crystal": {"nearest_atoms": "6 N + 3 Al at 2.00–2.29 Å", "host_atoms_that_moved_over_0.3_bonds": 0, "Lowdin_charge_e": 1.74, "moment_added_to_the_cell_muB": 0.0, "charge_correction_eV": 0.47, "atoms": ["Mg 0.00 0.00 0.00", "N 1.77 0.94 0.00", "N -0.89 0.94 1.53", "N -0.89 0.94 -1.53", "N 0.87 -1.46 -1.51", "N 0.87 -1.46 1.51", "N -1.75 -1.46 0.00", "Al -1.01 -1.08 -1.74", "Al -1.01 -1.08 1.74", "Al 2.01 -1.08 0.00", "Al 0.95 1.67 -1.64", "Al 0.95 1.67 1.64", "Al -1.90 1.67 0.00"]}}, "notes_on_the_results": {"doubts": ["Atoms over two bonds from the defect moved by up to 1.4 Å, so the core has shifted or been rebuilt, and the value holds for one defect in each 12 Å of line."]}, "run_times": ["r²SCAN relaxation of the host alone in the dipole's cell, with a search for lower electronic states, in our DFT code (576 atoms): 324 s on 16 vCPUs (AMD EPYC).", "a search of a defect's sites and shapes, with the learned potential PET-MAD, 2 runs (576 atoms): 455 to 1,357 s each on 16 vCPUs (AMD EPYC).", "r²SCAN relaxation of the defect in the dipole's cell, with a search for lower electronic states, in our DFT code, 26 runs (577 atoms): 19 to 58 s each on one H100.", "relaxations with a learned potential, and not DFT, 18 runs (577 atoms): 12 to 59 s each on one shared H100.", "r²SCAN relaxation of the host after the guest has left, in the dipole's cell, with a search for lower electronic states, in our DFT code, 10 runs (576 atoms): 20 to 26 s each on one H100.", "HSE06 single point of the defect in the dipole's cell, with a search for lower electronic states, in our DFT code, 5 runs (577 atoms): 31 to 33 s each on one H100.", "HSE06 single point of the host alone in the dipole's cell, with a search for lower electronic states, in our DFT code (576 atoms): 27 s on one H200.", "r²SCAN relaxation of carriers that the clean core traps, in the dipole's cell, with a search for lower electronic states, in our DFT code, 4 runs (576 atoms): 396 to 1,771 s each on 16 vCPUs (AMD EPYC, Intel Xeon).", "HSE06 single point of carriers that the clean core traps, in the dipole's cell, with a search for lower electronic states, in our DFT code (576 atoms): 1,418 s on 32 vCPUs (AMD EPYC).", "dielectric-dependent r²SCAN hybrid single point of the defect in the dipole's cell, with a search for lower electronic states, in our DFT code (577 atoms): 41 s on one H100.", "dielectric-dependent r²SCAN hybrid single point of the host alone in the dipole's cell, with a search for lower electronic states, in our DFT code (576 atoms): 50 s on one H200.", "r²SCAN relaxation of the host alone in the perfect supercell, with a search for lower electronic states, in our DFT code (576 atoms): 280 s on 16 vCPUs (AMD EPYC).", "r²SCAN relaxation of the defect in the perfect supercell, with a search for lower electronic states, in our DFT code, 24 runs (577 atoms): 19 to 48 s each on one H100.", "HSE06 single point of the defect in the perfect supercell, with a search for lower electronic states, in our DFT code, 3 runs (577 atoms): 32 to 45 s each on one H100.", "HSE06 single point of the host alone in the perfect supercell, with a search for lower electronic states, in our DFT code (576 atoms): 33 s on one H100.", "dielectric-dependent r²SCAN hybrid single point of the defect in the perfect supercell, with a search for lower electronic states, in our DFT code (577 atoms): 41 s on one H100.", "dielectric-dependent r²SCAN hybrid single point of the host alone in the perfect supercell, with a search for lower electronic states, in our DFT code (576 atoms): 37 s on one H200."]}